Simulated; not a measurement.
{"series": "Exchange of hydroxide, oxide or water for HF, to give Ta(V) with 5 × fluoride, at a net charge of q", "what_changes": "the net charge q, by protons", "about": "These values are gathered from the members' own records, and the series may have further members that aren't given here. A pair of members is compared in the methods that have both. The methods disagree on it if two put it in opposite orders, each by more than any stated margin, and it's otherwise too close to tell if one is within that margin. Signs are counted likewise. A percentage is null where the mean size is within the margin. Agreement between methods doesn't show that they're right.", "quantities": [{"quantity": "log₁₀ K of exchange, with 12 outer waters", "methods_and_checks": ["Single points in def2-TZVPD and SMD water, with any CCSD(T) in a local approximation (DLPNO) and near its basis limit, on B3LYP-D4's structures and vibrations of the lowest forms that a learned potential proposed, at 25 °C. Any CCSD(T) has ωB97M-V's outer waters. All methods share their arrangements, which scatter by about 6 kJ/mol a solute, so small differences between members may be chance. We found too few measured constants of this sort to check it. As a rough guide, this is the check of our binding constants. Against 553 binding constants that were measured, or follow from measured constants, ωB97M-V's values with 12 outer waters were 2.5 powers of ten off on average (50% of their mean size), with a mean error of +1.8.", "The local approximation can err more for a metal's oxo ions than for other species. On seven such reactions it was within 0.04 eV of canonical CCSD(T) for four, and off by 1.0, 2.2 and 2.3 powers of ten for the rest, the last being for HMnO₄'s pKa with no outer waters, which it puts at −2.0 against the canonical −4.3 (about 50% off)."], "members": [{"member": "q = 0", "note": "[TaF₄(OH)(H₂O)] + HF ⇌ [TaF₅(H₂O)₂].", "ωB97M-V": 0.3, "PBE0-D3(BJ)": -2.5, "r²SCAN-D4": -1.1, "CCSD(T)": -0.8}, {"member": "q = −1", "note": "[TaF₄(OH)₂]⁻ + HF ⇌ [TaF₅(OH)]⁻ + H₂O.", "ωB97M-V": 3.5, "PBE0-D3(BJ)": 3.5, "r²SCAN-D4": 2.7, "CCSD(T)": 3.4}], "agreement": {"margin": 0.5, "all methods": {"on_each_member's_sign": {"agree": 1, "disagree": 0, "too_close_to_tell": 1}, "on_each_pair's_order": {"agree": 1, "disagree": 0}}, "PBE0-D3(BJ) against ωB97M-V": {"on_each_member's_sign": {"agree": 1, "disagree": 0, "too_close_to_tell": 1}, "on_each_pair's_order": {"agree": 1, "disagree": 0}, "mean_difference": -1.4, "mean_absolute_difference_as_percent_of_the_mean_size": 73.7, "mean_absolute_difference_in_changes_between_members_as_percent_of_their_mean_size": 87.5}, "r²SCAN-D4 against ωB97M-V": {"on_each_member's_sign": {"agree": 1, "disagree": 0, "too_close_to_tell": 1}, "on_each_pair's_order": {"agree": 1, "disagree": 0}, "mean_difference": -1.1, "mean_absolute_difference_as_percent_of_the_mean_size": 57.9, "mean_absolute_difference_in_changes_between_members_as_percent_of_their_mean_size": 18.8}, "CCSD(T) against ωB97M-V": {"on_each_member's_sign": {"agree": 1, "disagree": 0, "too_close_to_tell": 1}, "on_each_pair's_order": {"agree": 1, "disagree": 0}, "mean_difference": -0.6, "mean_absolute_difference_as_percent_of_the_mean_size": 31.6, "mean_absolute_difference_in_changes_between_members_as_percent_of_their_mean_size": 31.2}}}, {"quantity": "log₁₀ K of exchange, with no outer waters", "methods_and_checks": ["Single points in def2-TZVPD and SMD water, with any CCSD(T) in a local approximation (DLPNO) and near its basis limit, on B3LYP-D4's structures and vibrations of the lowest forms that a learned potential proposed, at 25 °C. Each species' form was chosen by ωB97M-V, allowing for outer waters, and so needn't be its lowest without them, or in another method. We found too few measured constants of this sort to check it. As a rough guide, this is the check of our binding constants. Against 553 binding constants that were measured, or follow from measured constants, ωB97M-V's values with no outer waters were 9.3 powers of ten off on average (185% of their mean size), with a mean error of +9.3.", "The local approximation can err more for a metal's oxo ions than for other species. On seven such reactions it was within 0.04 eV of canonical CCSD(T) for four, and off by 1.0, 2.2 and 2.3 powers of ten for the rest, the last being for HMnO₄'s pKa with no outer waters, which it puts at −2.0 against the canonical −4.3 (about 50% off)."], "members": [{"member": "q = 0", "note": "[TaF₄(OH)(H₂O)] + HF ⇌ [TaF₅(H₂O)₂].", "ωB97M-V": 0.6, "PBE0-D3(BJ)": -0.2, "r²SCAN-D4": 2.1, "LC-ωPBE-D3(BJ)": -0.5, "CCSD(T)": -0.5}, {"member": "q = −1", "note": "[TaF₄(OH)₂]⁻ + HF ⇌ [TaF₅(OH)]⁻ + H₂O.", "ωB97M-V": 7.8, "PBE0-D3(BJ)": 7.7, "r²SCAN-D4": 8.3, "LC-ωPBE-D3(BJ)": 8.3, "CCSD(T)": 7.7}], "agreement": {"margin": 0.5, "all methods": {"on_each_member's_sign": {"agree": 1, "disagree": 0, "too_close_to_tell": 1}, "on_each_pair's_order": {"agree": 1, "disagree": 0}}, "PBE0-D3(BJ) against ωB97M-V": {"on_each_member's_sign": {"agree": 1, "disagree": 0, "too_close_to_tell": 1}, "on_each_pair's_order": {"agree": 1, "disagree": 0}, "mean_difference": -0.45, "mean_absolute_difference_as_percent_of_the_mean_size": 10.7, "mean_absolute_difference_in_changes_between_members_as_percent_of_their_mean_size": 9.7}, "r²SCAN-D4 against ωB97M-V": {"on_each_member's_sign": {"agree": 2, "disagree": 0}, "on_each_pair's_order": {"agree": 1, "disagree": 0}, "mean_difference": 1.0, "mean_absolute_difference_as_percent_of_the_mean_size": 23.8, "mean_absolute_difference_in_changes_between_members_as_percent_of_their_mean_size": 13.9}, "LC-ωPBE-D3(BJ) against ωB97M-V": {"on_each_member's_sign": {"agree": 1, "disagree": 0, "too_close_to_tell": 1}, "on_each_pair's_order": {"agree": 1, "disagree": 0}, "mean_difference": -0.3, "mean_absolute_difference_as_percent_of_the_mean_size": 19.0, "mean_absolute_difference_in_changes_between_members_as_percent_of_their_mean_size": 22.2}, "CCSD(T) against ωB97M-V": {"on_each_member's_sign": {"agree": 1, "disagree": 0, "too_close_to_tell": 1}, "on_each_pair's_order": {"agree": 1, "disagree": 0}, "mean_difference": -0.6, "mean_absolute_difference_as_percent_of_the_mean_size": 14.3, "mean_absolute_difference_in_changes_between_members_as_percent_of_their_mean_size": 13.9}}}, {"quantity": "the product's shortest bond from the centre to that ligand, in Å", "methods_and_checks": ["B3LYP-D4 in C-PCM water, with no outer waters. Each species' form was chosen by ωB97M-V, allowing for outer waters, and so needn't be its lowest without them, or in another method."], "members": [{"member": "q = 0", "note": "In [TaF₅(H₂O)₂].", "B3LYP-D4": 1.92}, {"member": "q = −1", "note": "In [TaF₅(OH)]⁻.", "B3LYP-D4": 1.941}]}]}